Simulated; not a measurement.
{"formula": "ScZrZn17", "space_group": "R3m", "property": "Bader charges", "method": {"name": "r²SCAN, with Bader's analysis of the density", "program": "our DFT code", "known_error": "In our tests on over 100 crystals, our DFT code's and VASP's mean charges of an element differed by 0.01 e in the median, and by about 0.3 e at most, in perchlorates, where our DFT code's match a calculation with all the electrons."}, "notes": ["Sites are numbered by element in the order of the structure's list, and are given only where an element's atoms differ by 0.05 e or more.", "A Bader charge is not an oxidation state: in a salt it's usually smaller, and in an alloy it also counts how the atoms share the space.", "Our own script averages the atoms' charges, and gives any maximum of the density on a bond between two like atoms of a non-metal or metalloid to those atoms.", "Electrons between the atoms, as in an electride, count as an atom's unless the density has a maximum there."], "values": {"mean_charges_e": {"Sc": 1.53, "Zr": 1.45, "Zn": -0.17}, "charges_of_unlike_sites_e": {"Zn1": -0.15, "Zn2": -0.12, "Zn3": -0.19, "Zn4": -0.14, "Zn5": -0.21, "Zn6": -0.18}, "mean_basin_volumes_Å3": {"Sc": 12.8, "Zr": 16.7, "Zn": 14.8}}, "structure": {"cell": {"a": 8.715, "c": 12.811}, "sites": [["Sc", "3a", 0, 0, -0.0009], ["Zr", "3a", 0, 0, 0.3336], ["Zn", "3a", 0, 0, 0.5644], ["Zn", "3a", 0, 0, 0.7657], ["Zn", "9b", 0.1625, 0.8375, 0.1508], ["Zn", "9b", 0.1674, 0.8326, 0.4991], ["Zn", "9b", 0.1735, 0.8265, 0.8471], ["Zn", "18c", 0.0005, 0.3021, 0.6659]], "relaxed_in": "r²SCAN", "starting_structure": "a calculated one from the Alexandria database"}, "ground_state": {"method": "r²SCAN", "program": "our DFT code", "energy_above_hull_meV_per_atom": 0, "magnetic_order": "none"}, "run_times": {"this_property": ["Our DFT code, r²SCAN single point with Bader charges (19 atoms, 400 k-points): 49 s on 16 vCPUs (Intel Xeon)."]}}